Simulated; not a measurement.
{"formula": "Y3Fe7Al2", "space_group": "R-3m", "property": "magnetocrystalline anisotropy and orbital moments", "method": {"name": "r²SCAN with spin–orbit coupling, in the projected form, by second variation, summed by tetrahedra, without the spins' canting", "program": "dft", "known_error": "On 20 ferromagnetic metals in our tests, given their measured structures and orders, it had the measured easy direction for 16 and the anisotropy constant within a factor of two for 10, but another order can reverse its sign. r²SCAN has no unique form for spins that can tilt. On 60 random magnets with small cells, in the DFT code but with smearing, older PAW data and coarser k-meshes, the spin–orbit part in its multicollinear form, which we trust less, differed from the projected form's by a median of 21%, and had the other sign for 6."}, "notes": ["The anisotropy is for 0 K, and includes the dipolar energy. We haven't tested the orbital moments against measurements.", "An element's sites are numbered as they come in the structure.", "The remaining notes are on the crystal's structure and ground state.", "r²SCAN puts the magnetic metals Cr, Fe and Co too low in energy beside many of their compounds, so one that has been made can seem unstable, most of all where that element is among its competing phases.", "r²SCAN can give a metal moments that are too large, or that the real one lacks, and can choose the wrong order."], "values": {"anisotropy_constant_MJ_per_m3": -0.23, "anisotropy_energy_meV_per_magnetic_atom": -0.04, "easy_plane_at_right_angles_to": "c", "direction_is_clear_of_the_k_point_error": true, "field_that_turns_it_out_of_the_plane_T": 0.72, "spin_magnetisation_T": 0.8, "orbital_moments_μB": {"spins along c": {"Y1": -0.011, "Y2": -0.005, "Fe1": 0.037, "Fe2": 0.052, "Al": -0.001}, "spins along a": {"Y1": -0.017, "Y2": -0.009, "Fe1": 0.047, "Fe2": 0.051, "Al": -0.003}}}, "structure": {"cell": {"a": 5.226, "c": 24.727}, "sites": [["Y", "3a", 0, 0, 0], ["Y", "6c", 0, 0, 0.1411], ["Fe", "3b", 0, 0, 0.5], ["Fe", "18h", 0.1639, 0.8361, 0.4165], ["Al", "6c", 0, 0, 0.332]], "relaxed_in": "r²SCAN", "starting_structure": "a calculated one from the Alexandria database"}, "ground_state": {"method": "r²SCAN", "program": "dft", "energy_above_hull_meV_per_atom": 39, "magnetic_order": "ferromagnetic"}, "notes_on_the_results": {"notes": ["Spin–orbit coupling is added to the collinear state by second variation. In r²SCAN the spin moments within atomic spheres are Y1 −0.43, Y2 −0.46, Fe1 2.65, Fe2 2.59, Al −0.15 μB. The magnetic atoms are taken to be those of Fe1 and Fe2.", "The spins lie in the plane at right angles to c. Along c they cost 0.0397 meV per magnetic atom more, so K = −0.229 MJ/m³, to within about 0.021 from the k-points and how they are summed.", "In meV per magnetic atom, the energy along a less that along c is made of −0.0163 from spin–orbit coupling in second variation with smearing, −0.0073 from removing the smearing and −0.0161 from the dipolar fields between the atoms (without a sample's shape). Half the change in each element's spin–orbit energy is Y −0.0254, Fe +0.0108, Al −0.0027. That splits what two elements cause together equally between them, and would add up to the first part if second order were exact.", "Orbital moments are means over a site's atoms, projected on orthogonalised (Löwdin) atomic orbitals, in second variation, and positive where parallel to the atom's spin.", "As a magnet it has no easy axis, and so no magnetic hardness.", "The dipolar part is summed over the spin density of the run without spin–orbit coupling. It leaves out each atom's field on itself, taking an atom to be all the points that lie nearest to it. With touching spheres as the atoms, it would be −0.0141 meV per magnetic atom, in place of −0.0161.", "In its projected form, r²SCAN sees the spin density only along the direction that is being tested, so a tilt of the spins away from that direction has no exchange field. Symmetry lets the spins cant when they lie along some of these directions. The projected form leaves out the energy of that canting, which can exceed the whole anisotropy, and reverse its sign.", "The finest k-mesh has 1,568 points. The directions' energies are summed on it by tetrahedra, which have no smearing but converge more slowly with the k-mesh. The density, the spin and orbital moments and the elements' shares have a Gaussian smearing of 0.1 eV. The PAW data and the cutoff, of 561 eV, are the defaults of the DFT code."]}, "run_times": {"this_property": ["r²SCAN single point (12 atoms, 196 k-points, spin-polarised): 24 s on 4 vCPUs (Intel Xeon).", "NumPy and SciPy, dipolar sum over the spin density: 9 s on 4 vCPUs (Intel Xeon).", "r²SCAN single point with force-theorem magnetic anisotropy, continued from the converged state (12 atoms, 196 k-points, 1,568-point k-mesh for the non-self-consistent bands, spin-polarised): 3.9 min on 4 vCPUs (Intel Xeon).", "Together these used 18 vCPU-minutes."]}}